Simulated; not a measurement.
{"formula": "Co2ZnSn", "space_group": "Fm-3m", "property": "magnetocrystalline anisotropy and orbital moments", "method": {"name": "r²SCAN with spin–orbit coupling, in the projected form, by second variation, summed by tetrahedra", "program": "dft", "known_error": "On 20 ferromagnetic metals in our tests, given their measured structures and orders, it had the measured easy direction for 16 and the anisotropy constant within a factor of two for 10, but another order can reverse its sign. r²SCAN has no unique form for spins that can tilt. On 60 random magnets with small cells, in the DFT code but with smearing, older PAW data and coarser k-meshes, the spin–orbit part in its multicollinear form, which we trust less, differed from the projected form's by a median of 21%, and had the other sign for 6. In the projected form, second variation came within 10% of self-consistent runs for 56 of the 58 of those that had both."}, "notes": ["The anisotropy is for 0 K, and includes the dipolar energy. We haven't tested the orbital moments against measurements.", "The remaining notes are on the crystal's structure and ground state.", "r²SCAN puts the magnetic metals Cr, Fe and Co too low in energy beside many of their compounds, so one that has been made can seem unstable, most of all where that element is among its competing phases. r²SCAN puts grey tin, the reference for Sn, about 0.1 eV per atom too far below white tin, the metal (against the real difference in Mehl et al., arXiv:2010.07168). So a metal's formation energy can be about 0.1 eV too high for each Sn atom, as our fit to measured intermetallics also finds, with a wide scatter. That changes its energy above the hull only where elemental Sn is a competing phase.", "r²SCAN can give a metal moments that are too large, or that the real one lacks, and can choose the wrong order."], "caution": "Some of these results are doubtful; see the notes after them.", "values": {"anisotropy_constant_MJ_per_m3": -0.17, "anisotropy_energy_meV_per_magnetic_atom": -0.029, "easy_plane_at_right_angles_to": "c", "direction_is_clear_of_the_k_point_error": true, "orbital_moments_μB": {"spins along c": {"Co": 0.041}, "spins along a": {"Co": 0.052}}}, "structure": {"cell": {"a": 5.963}, "sites": [["Co", "8c", 0.25, 0.25, 0.25], ["Zn", "4a", 0, 0, 0], ["Sn", "4b", 0.5, 0.5, 0.5]], "relaxed_in": "r²SCAN", "starting_structure": "a calculated one from the Alexandria database"}, "ground_state": {"method": "r²SCAN", "program": "dft", "energy_above_hull_meV_per_atom": 117, "magnetic_order": "antiferromagnetic"}, "notes_on_the_results": {"notes": ["In the calculated order, spins are opposed in 1/3 of the Co–Co pairs at 2.98 Å and in 2/3 at 4.22 Å. The real crystal's pattern can be another.", "Spin–orbit coupling is added to the collinear state by second variation. In r²SCAN the spin moments within atomic spheres are Co ±0.91 μB.", "The spins lie in the plane at right angles to c. Along c they cost 0.0286 meV per magnetic atom more, so K = −0.173 MJ/m³, to within about 0.015 from the k-points and how they are summed. The order has less symmetry than the crystal, and this is for the domain whose spins are reversed by the shortest step along [011] and kept by that along [110].", "In meV per magnetic atom, the energy along a less that along c is made of −0.0194 from spin–orbit coupling in second variation with smearing, −0.0008 from removing the smearing and −0.0085 from the dipolar fields between the atoms (without a sample's shape). Half the change in each element's spin–orbit energy is Co −0.0645, Zn +0.0077, Sn +0.0357. That splits what two elements cause together equally between them, and would add up to the first part if second order were exact.", "Orbital moments are means over a site's atoms, projected on orthogonalised (Löwdin) atomic orbitals, in second variation, and positive where parallel to the atom's spin.", "The elements' parts nearly cancel, so second variation may be far off a self-consistent result.", "The dipolar part is summed over the spin density of the run without spin–orbit coupling. It leaves out each atom's field on itself, taking an atom to be all the points that lie nearest to it. With touching spheres as the atoms, it would be −0.0077 meV per magnetic atom, in place of −0.0085.", "In its projected form, r²SCAN sees the spin density only along the direction that is being tested, so a tilt of the spins away from that direction has no exchange field.", "The finest k-mesh has 3,456 points. The directions' energies are summed on it by tetrahedra, which have no smearing but converge more slowly with the k-mesh. The density, the spin and orbital moments and the elements' shares have a Gaussian smearing of 0.1 eV. The PAW data and the cutoff, of 561 eV, are the defaults of the DFT code.", "The remaining notes are on the crystal's structure and ground state.", "In its magnetic order, a distortion strains the crystal by up to 2.4%, which is averaged out in the structure that is given."]}, "run_times": {"this_property": ["r²SCAN single point (8 atoms, 432 k-points, spin-polarised): 24 s on 4 vCPUs (Intel Xeon).", "NumPy and SciPy, dipolar sum over the spin density: 3 s on 4 vCPUs (Intel Xeon).", "r²SCAN single point with force-theorem magnetic anisotropy, continued from the converged state (8 atoms, 432 k-points, 3,456-point k-mesh for the non-self-consistent bands, spin-polarised): 4.2 min on 4 vCPUs (Intel Xeon).", "Together these used 19 vCPU-minutes."]}}